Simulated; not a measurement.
{"formula": "Fe2TiGe", "space_group": "P4/mmm", "property": "electric field gradients and quadrupole couplings", "method": {"name": "r²SCAN", "program": "dft", "known_error": "In our tests on 74 crystals, none a known magnet or with a U, 83 quadrupole couplings lay typically 10% from the measured ones, but small ones can be far off, and in four salts with nearly degenerate d orbitals Fe's Mössbauer splittings were mostly 1.6 to 3 times too large."}, "notes": ["The gradients are for atoms at rest. Vzz is the tensor's principal value of largest size. A coupling is the size of eQVzz/h, for the isotope's tabulated quadrupole moment Q (Stone, IAEA, INDC(NDS)-0833, 2021).", "The gradients are those of the magnetic state, whose order, uneven filling of the orbitals or slight distortion can give a site a gradient or an asymmetry that the structure's symmetry forbids. Where it makes a site's atoms differ, the largest is given. An NQR line leaves out the hyperfine field of that order, which would split it.", "The remaining notes are on the crystal's structure and ground state.", "r²SCAN puts the magnetic metals Cr, Fe and Co too low in energy beside many of their compounds, so one that has been made can seem unstable, most of all where that element is among its competing phases.", "r²SCAN can give a metal moments that are too large, or that the real one lacks, and can choose the wrong order."], "caution": "Some of these results are doubtful; see the notes after them.", "structure": {"cell": {"a": 3.73, "c": 3.888}, "sites": [["Fe", "2e", 0, 0.5, 0.5], ["Ti", "1a", 0, 0, 0], ["Ge", "1c", 0.5, 0.5, 0]], "relaxed_in": "r²SCAN", "starting_structure": "a calculated one from the Open Quantum Materials Database"}, "values": {"sites": {"Fe": {"Vzz_1e21_V_per_m2": -4.04, "asymmetry": 0.21}, "Ti": {"Vzz_1e21_V_per_m2": -2.62, "asymmetry": 0.0, "Vzz_axis": "along c", "isotope": "49Ti", "quadrupole_coupling_size_MHz": 15.6, "highest_NQR_line_MHz": 3.35}, "Ge": {"Vzz_1e21_V_per_m2": 8.01, "asymmetry": 0.0, "isotope": "73Ge", "quadrupole_coupling_size_MHz": 38.0, "highest_NQR_line_MHz": 6.33}}}, "ground_state": {"method": "r²SCAN", "program": "dft", "energy_above_hull_meV_per_atom": 127, "magnetic_order": "ferrimagnetic"}, "notes_on_the_results": {"notes": ["At Fe and Ge, a coarser mesh of k-points may change the gradient by up to a quarter, or by 0.04 × 10²¹ V/m² where it is small.", "The remaining notes are on the crystal's structure and ground state.", "The crystal's relaxation moved far from the starting structure.", "Another structure of this formula, one from the Materials Project in space group Fm-3m, lies 32 meV per atom below the crystal."]}, "run_times": {"this_property": ["r²SCAN single point with electric field gradients, 2 runs (4 atoms, spin-polarised): 68 s (7,168 k-points) and 97 s (17,640 k-points) on 16 vCPUs (Intel Xeon)."]}}